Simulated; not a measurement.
{"formula": "Ag3Te", "space_group": "Pm-3m", "property": "electric field gradients and quadrupole couplings", "method": {"name": "r²SCAN", "program": "dft", "known_error": "In our tests on 74 crystals, 83 quadrupole couplings of various elements lay typically 10% from the measured ones, and within 25% four times in five, though small ones can be far off."}, "notes": ["Vzz at other sites: Te 0 by symmetry.", "Spin–orbit coupling is left out, which can move the gradients at and beside Te. In our tests it moved some heavy elements' by next to nothing, and Bi's in Bi₂Se₃ by over half."], "caution": "Some of these results are doubtful; see the notes after them.", "values": {"sites": null}, "structure": {"cell": {"a": 4.317}, "sites": [["Ag", "3c", 0, 0.5, 0.5], ["Te", "1a", 0, 0, 0]], "relaxed_in": "r²SCAN", "starting_structure": "a calculated one from the Alexandria database"}, "ground_state": {"method": "r²SCAN", "program": "dft", "energy_above_hull_meV_per_atom": 102, "magnetic_order": "none"}, "notes_on_the_results": {"notes": ["The gradients are for atoms at rest. Vzz is the tensor's principal value of largest size, in 10²¹ V/m², and η its asymmetry. None is given as a value, since a gradient at Ag didn't settle.", "The gradient at Ag didn't settle, since its Vzz of about −0.22 changes by 0.06 on a coarser mesh of k-points.", "At another element's site that isn't called unsure, a coarser mesh of k-points may change the gradient by up to a quarter, or by 0.04 × 10²¹ V/m² where it is small."]}, "run_times": {"this_property": ["r²SCAN single point with electric field gradients, 2 runs (4 atoms): 10 s (5,324 k-points) and 20 s (13,500 k-points) on 4 vCPUs (Intel Xeon)."]}}